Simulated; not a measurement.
{"formula": "TiVAl2", "space_group": "P4/mmm", "property": "relaxed structure and formation energy", "method": {"name": "r²SCAN", "program": "dft", "known_error": "On magnetic metals in our tests, it missed measured formation enthalpies by 0.08 eV per atom and volumes by 2% on average. Its competing phases and elements may have used any of our builds. Put on one zero, their energies agreed within 0.13 meV per atom in nine of ten, but about one magnetic run in fifty ended in another state."}, "notes": ["A learned potential took the relaxation's first steps, and DFT finished it. No distortion of lower symmetry was looked for, except any that an order of spins or orbitals brings, so the crystal may be unstable against one.", "The hull is built from a list of measured and predicted phases of these elements, in the same method. Most of those were relaxed by a learned potential and then loosely by DFT, which in a few left the potential's cell as it was.", "In our tests the cohesive energies of 22 transition metals missed by 0.4 eV per atom on average, and a compound carries its elements' errors in proportion.", "The states at the Fermi level are averaged over about 0.1 eV.", "The formation energy is relative to ω-Ti (lower in r²SCAN than its usual form), bcc V and fcc Al.", "r²SCAN can give a metal moments that are too large, or that the real one lacks, and can choose the wrong order."], "structure": {"cell": {"a": 3.928, "c": 3.984}, "sites": [["Ti", "1a", 0, 0, 0], ["V", "1c", 0.5, 0.5, 0], ["Al", "2e", 0, 0.5, 0.5]], "relaxed_in": "r²SCAN", "before_relaxation": {"source": "a calculated one from the Alexandria database", "space_group": "P4/mmm", "cell": {"a": 3.874, "c": 4.054}, "sites": [["Ti", "1a", 0, 0, 0], ["V", "1c", 0.5, 0.5, 0], ["Al", "2e", 0, 0.5, 0.5]]}}, "values": {"formation_energy_eV_per_atom": -0.385, "energy_above_hull_meV_per_atom": 17, "cohesive_energy_eV_per_atom": 4.52, "band_gap_eV": 0.0, "states_at_fermi_level_per_eV_per_atom": 0.46, "unenhanced_sommerfeld_coefficient_mJ_per_K2_per_mol_of_atoms": 1.08, "density_g_per_cm3": 4.13, "volume_Å3_per_atom": 15.36, "magnetic_order": "antiferromagnetic", "kind_of_order_is_decided_in_this_method": true, "net_moment_μB_per_formula_unit": 0.0, "dimensions_of_bonding": 3, "is_polar": false, "nearest_neighbours_Å": {"Al–Al": 2.78, "Ti–V": 2.78}, "neighbours": {"Ti": "4 V at 2.78 Å and 8 Al at 2.80 Å [cuboctahedron]", "V": "4 Ti at 2.78 Å and 8 Al at 2.80 Å [cuboctahedron]", "Al": "4 Al at 2.78 Å, 4 Ti at 2.80 Å and 4 V at 2.80 Å [cuboctahedron]"}, "shortest_distances_of_other_pairs_Å": {"Ti–Ti": 3.93, "V–V": 3.93}, "lowest_mixture_of_other_formulas": [{"formula": "TiAl2", "space_group": "I4_1/amd", "share_of_atoms": 0.5, "formation_energy_eV_per_atom": -0.471, "structure_is_from": "the Materials Project"}, {"formula": "V3Al", "space_group": "Fm-3m", "share_of_atoms": 0.333, "formation_energy_eV_per_atom": -0.278, "structure_is_from": "our own calculations"}, {"formula": "TiAl", "space_group": "P4/mmm", "share_of_atoms": 0.167, "formation_energy_eV_per_atom": -0.444, "structure_is_from": "the Materials Project"}], "energy_above_that_mixture_meV_per_atom": 17}, "notes_on_the_results": {"notes": ["Another structure of this formula, one from Alexandria in space group I4/mmm, lies 6 meV per atom above the crystal."]}, "run_times": {"relaxation_and_ground_state": ["The learned potential PET-OMat, first guess at the structure, which DFT may not use (4 atoms): 29 s on 4 vCPUs (AMD EPYC).", "r²SCAN single point, 20 runs: from 6 s (4 atoms, 588 k-points, light settings) to 22 s (8 atoms, 810 k-points, spin-polarised) on 4 vCPUs (Intel Xeon), summing to 3.9 min.", "r²SCAN relaxation, 3 runs (4 atoms, 588 k-points): from 11 s (6 steps) to 28 s (spin-polarised, 7 steps) on 4 vCPUs (Intel Xeon), summing to 65 s.", "r²SCAN relaxation, 2 runs (spin-polarised): 8 s (8 atoms, 294 k-points, 5 steps) and 18 s (4 atoms, 3,528 k-points, 8 steps) on 16 vCPUs (AMD EPYC).", "r²SCAN single point (8 atoms, 320 k-points, spin-polarised, light settings): 58 s on 4 vCPUs (Intel Xeon).", "r²SCAN single point with band energies (8 atoms, 810 k-points, bands at 186 k-points, spin-polarised): 7 s on 16 vCPUs (AMD EPYC).", "Together these used 34 vCPU-minutes."]}}